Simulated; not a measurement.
{"formula": "Sc2FeSn2", "space_group": "C2/m", "property": "orbital make-up of the electronic states", "method": {"name": "r²SCAN, with Löwdin's projections of the states", "program": "our DFT code", "known_error": "In our tests on 61 crystals, our DFT code and VASP agreed within 0.05 eV on a centre and 1 point on a share nine times in ten, but another choice of orbitals often changes a share by 10 to 60% of itself, and typically moves a centre by 0.1 eV, or by 0.3 for an early metal's d and 0.7 for a metal's p."}, "notes": ["Our DFT code projects the states on free atoms' orbitals, made orthogonal by Löwdin's method, and our own script averages over energy, so counts and shares are approximate.", "A shell's centre is the mean energy of the middle 80% of its filled states, over all its element's atoms, and its marks are the means around their 10% and 90% points. Its count includes its share of the bonds, so a formally empty shell has one too.", "Energies are from the Fermi level, and states are counted down to −12 eV, or −17 for Sc 3d, Sn 5s and Sn 5p. A shell may have gaps between its marks, so its centre is a mean and needn't be a level. Weight in a distant band can pull a mark far out, and the centre too.", "Densities of states are of both spins, and are converged to about 5%, except beside narrow peaks and in dips. Those at the Fermi level are averaged over about 0.1 eV, so beside a steep edge they take in its tail.", "The rest of the states lies in shells that aren't named, such as most elements' outer s, or in no orbital, as between the atoms. Most metals' empty p shells aren't projected on, so their neighbours' counts and shares take in part of that weight.", "The d shell of Sc is wide enough to take in part of the neighbours' states, so its weight in the filled states and at the Fermi level can be too high.", "These states are calculated without spin–orbit coupling, which would split Sn 5p.", "The remaining notes are on the crystal's structure and ground state.", "r²SCAN puts the magnetic metals Cr, Fe and Co too low in energy beside many of their compounds, so one that has been made can seem unstable, most of all where that element is among its competing phases.", "r²SCAN can give a metal moments that are too large, or that the real one lacks, and can choose the wrong order."], "structure": {"cell": {"a": 10.645, "b": 4.318, "c": 10.378, "beta": 116.73}, "sites": [["Sc", "4i", 0.0219, 0, 0.3414], ["Sc", "4i", 0.1759, 0, 0.1024], ["Fe", "4i", 0.2913, 0, 0.6426], ["Sn", "4i", 0.35, 0, 0.416], ["Sn", "4i", 0.4675, 0, 0.1225]], "relaxed_in": "r²SCAN", "starting_structure": "a calculated one from the Open Quantum Materials Database"}, "values": {"filled_shells": {"Sc 3d": {"electrons_per_atom": 1.9, "centre_eV": -1.63, "lower_mark_eV": -5.2, "upper_mark_eV": -0.3}, "Fe 3d": {"electrons_per_atom": 6.8, "centre_eV": -2.39, "lower_mark_eV": -3.8, "upper_mark_eV": -0.5}, "Sn 5s": {"electrons_per_atom": 1.4, "centre_eV": -7.98, "lower_mark_eV": -9.6, "upper_mark_eV": -4.4}, "Sn 5p": {"electrons_per_atom": 3.3, "centre_eV": -2.87, "lower_mark_eV": -5.5, "upper_mark_eV": -1.1}}, "states_at_the_fermi_level_per_eV_per_atom": 0.49, "mean_states_per_eV_per_atom_in_ranges_from_the_fermi_level": {"−1.5 to 0 eV": 0.72, "−0.3 to 0 eV": 0.54, "0 to 0.3 eV": 0.63, "0 to 1.5 eV": 0.71}, "shares_at_the_fermi_level_percent": {"Sc 3d": 55, "Fe 3d": 24, "Sn 5p": 12, "Sn 5s": 1, "the rest": 7}, "states_at_the_fermi_level_per_eV_per_atom_of_its_element": {"Sc 3d": 0.68, "Fe 3d": 0.6, "Sn 5s": 0.01, "Sn 5p": 0.15}}, "ground_state": {"method": "r²SCAN", "program": "our DFT code", "energy_above_hull_meV_per_atom": 137, "magnetic_order": "antiferromagnetic"}, "notes_on_the_results": {"notes": ["Within 1.5 eV of the Fermi level the density of states, per eV and atom and averaged over about 0.1 eV, is highest (1.08) at −0.60 eV. It stays above half of that from −0.88 to −0.12 eV. Within 1.5 eV of the Fermi level it is lowest (0.44) at −1.00 eV."]}, "run_times": {"this_property": ["Our DFT code, r²SCAN single point with density of states (20 atoms, 243 k-points, 1,024-point k-mesh for the density of states, spin-polarised): 2.5 min on 16 vCPUs (AMD EPYC)."]}}